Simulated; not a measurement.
{"formula": "Sm4Si2O7S3", "space_group": "I4_1/amd", "property": "orbital make-up of the electronic states", "method": {"name": "r²SCAN, with Löwdin's projections of the states", "program": "our DFT code", "known_error": "In our tests on 61 crystals, our DFT code and VASP agreed within 0.05 eV on a centre and 1 point on a share nine times in ten, but another choice of orbitals often changes a share by 10 to 60% of itself, and typically moves a centre by 0.1 eV, or by 0.3 for an early metal's d and 0.7 for a metal's p."}, "notes": ["Our DFT code projects the states on free atoms' orbitals, made orthogonal by Löwdin's method, and our own script averages over energy, so counts and shares are approximate.", "A shell's centre is the mean energy of the middle 80% of its filled states, over all its element's atoms, and its marks are the means around their 10% and 90% points. Its count includes its share of the bonds, so a formally empty shell has one too.", "What a shell has below the lowest energy that is counted, as in the 2s bands of N, O and F, is left out, so its count can be short.", "Energies are from the valence-band top, and states are counted down to −12 eV. A shell may have gaps between its marks, so its centre is a mean and needn't be a level. Weight in a distant band can pull a mark far out, and the centre too.", "The shares of the highest filled and the lowest empty state are means over any states that are degenerate with them. Those within 0.3 eV can differ, since a flatter band nearby can outweigh that state.", "The rest of the states lies in shells that aren't named, such as most elements' outer s, or in no orbital, as between the atoms. Most metals' empty p shells aren't projected on, so their neighbours' counts and shares take in part of that weight.", "The d shell of Sm is wide enough to take in part of the neighbours' states, so its weight in the filled states can be too high.", "The remaining notes are on the crystal's structure and ground state.", "Sm is calculated as trivalent, with its 4f electrons held in the core, so their moment and levels are left out. Its PAW file is pslibrary's, regenerated with an added f projector that was set by agreement with VASP.", "Sm's empty 4f level may really lie below the conduction band, and narrow the gap.", "The gap in r²SCAN is usually too narrow, unless a real 4f level lies inside it."], "structure": {"origin_choice": 2, "cell": {"a": 11.843, "c": 13.957}, "sites": [["Sm", "16g", 0.1717, 0.4217, 0.875], ["Sm", "16h", 0, 0.0129, 0.3418], ["Si", "16h", 0, 0.1253, 0.097], ["O", "8e", 0, 0.25, 0.1465], ["O", "16h", 0, 0.0208, 0.174], ["O", "32i", 0.1202, 0.1091, 0.0427], ["S", "4a", 0, 0.75, 0.125], ["S", "4b", 0, 0.25, 0.375], ["S", "16f", 0.3521, 0, 0]], "relaxed_in": "r²SCAN", "starting_structure": "a measured one from the Crystallography Open Database"}, "values": {"filled_shells": {"Sm 5d": {"electrons_per_atom": 1.4, "centre_eV": -3.72, "lower_mark_eV": -9.1, "upper_mark_eV": -1.2}, "Si 3p": {"electrons_per_atom": 0.9, "centre_eV": -6.07, "lower_mark_eV": -8.0, "upper_mark_eV": -4.3}, "O 2p": {"electrons_per_atom": 5.0, "centre_eV": -4.44, "lower_mark_eV": -7.0, "upper_mark_eV": -2.6}, "S 3p": {"electrons_per_atom": 4.8, "centre_eV": -1.55, "lower_mark_eV": -3.1, "upper_mark_eV": -0.5}}, "shares_within_0.3_eV_of_the_valence_band_top_percent": {"S 3p": 81, "O 2p": 11, "Sm 5d": 5, "the rest": 2}, "shares_within_0.3_eV_of_the_conduction_band_bottom_percent": {"Sm 5d": 80, "O 2p": 3, "S 3p": 2, "Si 3p": 1, "the rest": 14}, "shares_of_the_highest_filled_state_percent": {"S 3p": 80, "O 2p": 15, "Sm 5d": 3, "Si 3p": 1, "the rest": 2}, "shares_of_the_lowest_empty_state_percent": {"Sm 5d": 82, "O 2p": 5, "the rest": 13}}, "ground_state": {"method": "r²SCAN", "program": "our DFT code", "energy_above_hull_meV_per_atom": 0, "magnetic_order_without_4f_moments": "none"}, "run_times": {"this_property": ["Our DFT code, r²SCAN single point with density of states (64 atoms, 3×3×3 k-mesh, 7×7×7 k-mesh for the density of states): 3.5 min on 16 vCPUs (AMD EPYC)."]}}